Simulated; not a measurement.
{"formula": "BiMnIn2S6", "space_group": "P2_1/m", "property": "refractive index and optical absorption", "method": {"name": "r²SCAN+rVV10 by independent particles, moved to HSE06's gap, without excitons, local fields, phonons or spin–orbit coupling", "program": "dft", "known_error": "We have no test on magnets, and in our tests on 54 other crystals with direct gaps over 1.2 eV, it missed the refractive index measured below the gap by 3% on average."}, "notes": ["In a magnet one shift for all transitions is crude, and those within an ion's own shell, which colour many such crystals, are missing. Its magnetic order, with its orbitals, has less symmetry than the given structure, and so adds to any difference between polarisations. Domains, or warmth, would average that part out. Local fields would lower the index and the absorption most for light polarised perpendicular to its layers. In our tests on four layered semiconductors, that index less the one within the layers was 0.2 to 0.6 too high, so a large birefringence may be half the real one, and a small one many times too small or of the wrong sign. If p, d or f levels of Bi form a band edge, spin–orbit coupling mixes them, which can brighten a weak or forbidden transition, though not one that parity forbids, and can shrink the spread between polarisations.", "The onsets share the error of HSE06's gap. In our tests on 44 magnetic insulators of 3d metals, HSE06 missed the measured gap, mostly an edge of absorption, by 0.7 eV on average, and was usually too wide.", "The remaining notes are on the crystal's structure and ground state.", "Without a U, the gap in r²SCAN+rVV10 of a compound with moments on an open d shell can be several times too narrow.", "r²SCAN+rVV10 can choose the wrong magnetic order, or give one to a crystal that really has none."], "caution": "Some of these results are doubtful; see the notes after them.", "structure": {"cell": {"a": 11.212, "b": 3.866, "c": 12.37, "beta": 115.11}, "sites": [["Bi", "2e", 0.0992, 0.25, 0.3932], ["Mn", "2e", 0.608, 0.25, 0.8933], ["In", "2e", 0.2274, 0.25, 0.7696], ["In", "2e", 0.4603, 0.25, 0.3618], ["S", "2e", -0.0011, 0.25, 0.7709], ["S", "2e", 0.2973, 0.25, 0.1325], ["S", "2e", 0.4299, 0.25, 0.7087], ["S", "2e", 0.6534, 0.25, 0.5748], ["S", "2e", 0.6568, 0.25, 0.0903], ["S", "2e", 0.8666, 0.25, 0.4]], "relaxed_in": "r²SCAN+rVV10", "starting_structure": "a calculated one from the Open Quantum Materials Database"}, "values": {"refractive_index_at_long_wavelengths": 2.84, "electronic_permittivity": 8.06, "refractive_index_at_589_nm": 2.98, "refractive_index_at_589_nm_by_polarisation": {"at 20° from a": 2.83, "at 38° from c": 2.96, "at 18° from b": 3.14}, "birefringence_at_long_wavelengths": 0.235, "birefringence_at_589_nm": 0.306, "abbe_number": null, "onset_of_direct_absorption_at_1_per_μm_eV": 1.35, "onset_above_band_gap_eV": 0.09, "onset_of_direct_absorption_at_10_per_μm_eV": 2.87, "direct_absorption_at_589_nm_per_μm": 7.9, "efficiency_of_an_ideal_solar_cell_0.5_μm_thick_by_direct_absorption_percent": 30.2}, "ground_state": {"method": "r²SCAN+rVV10", "program": "dft", "energy_above_hull_meV_per_atom": 84, "magnetic_order": "antiferromagnetic"}, "notes_on_the_results": {"notes": ["Every transition is moved up by 0.56 eV, which makes the least direct gap 1.31 eV, as in HSE06. The band gap in HSE06 is 1.26 eV, and without phonons nothing is absorbed between the two.", "The transition across r²SCAN+rVV10's least direct gap is forbidden or nearly so: its Kane energy 2|p|²/m is under 0.01 eV. The first transition at that point whose mean Kane energy is 1 eV or more lies 2.37 eV higher.", "Some polarisation reaches 1 per μm at 1.33 eV, and at 1.60 eV all of them do, a spread of 0.27 eV. The first polarisation lies at 9° from b and the last at 10° from a, 85° apart.", "Up to 8 eV, the mean ε₂, smoothed by 0.1 eV, has peaks of 2.6 at 1.8 eV and 12 at 4.6 eV.", "Light of 589 nm lies above the direct gap, so the index there is the real part of a complex one, which we haven't tested and which can change fast with the wavelength. The mean index rises by 0.0654 from 656 to 486 nm, for an Abbe number of 30.3, which doesn't count, since the crystal absorbs at or near those wavelengths.", "Sunlight (AM1.5G) offers 37.0 mA/cm² above the band gap of 1.26 eV, of which a film 500 nm thick on a mirror, with no reflection at its front, absorbs 34.0. With only the radiative loss of a perfect absorber with that gap, a film's efficiency would be 30.2%.", "The remaining notes are on the crystal's structure and ground state.", "The crystal's relaxation moved far from the starting structure.", "The ground state's band edges weren't searched for again with spin–orbit coupling, so its gap with that may be too wide."]}, "run_times": {"this_property": ["HSE06 single point with band energies (40 atoms, 8 k-points, bands at 5 k-points, spin-polarised): 1.9 min on 32 vCPUs (AMD EPYC).", "r²SCAN+rVV10 single point with independent-particle optics (40 atoms, 45 k-points, 381 bands, k·p interpolation between the k-points, spin-polarised): 4.5 min on 16 vCPUs (AMD EPYC).", "r²SCAN+rVV10 single point with independent-particle optics (40 atoms, 45 k-points, 1 k-point for the optics, 79 empty bands, spin-polarised): 4.7 min on 16 vCPUs (AMD EPYC).", "Together these used 3.4 vCPU-hours."]}}